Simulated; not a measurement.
{"formula": "YSc2AuO", "space_group": "P4/mmm", "property": "Bader charges", "method": {"name": "r²SCAN, with Bader's analysis of the density", "program": "our DFT code", "known_error": "In our tests on over 100 crystals, our DFT code's and VASP's mean charges of an element differed by 0.01 e in the median, and by about 0.3 e at most, in perchlorates, where our DFT code's match a calculation with all the electrons."}, "notes": ["A Bader charge is not an oxidation state: in a salt it's usually smaller, and in an alloy it also counts how the atoms share the space.", "Our own script averages the atoms' charges, and gives any maximum of the density on a bond between two like atoms of a non-metal or metalloid to those atoms.", "Electrons between the atoms, as in an electride, count as an atom's unless the density has a maximum there.", "The values leave out spin–orbit coupling."], "values": {"mean_charges_e": {"Y": 1.62, "Sc": 1.45, "Au": -2.94, "O": -1.59}, "mean_basin_volumes_Å3": {"Y": 15.0, "Sc": 12.2, "Au": 38.5, "O": 11.9}}, "structure": {"cell": {"a": 4.389, "c": 4.658}, "sites": [["Y", "1a", 0, 0, 0], ["Sc", "2e", 0, 0.5, 0.5], ["Au", "1c", 0.5, 0.5, 0], ["O", "1b", 0, 0, 0.5]], "relaxed_in": "r²SCAN", "starting_structure": "a calculated one from the Alexandria database"}, "ground_state": {"method": "r²SCAN", "program": "our DFT code", "energy_above_hull_meV_per_atom": 91, "magnetic_order": "none"}, "run_times": {"this_property": ["Our DFT code, r²SCAN single point with Bader charges (5 atoms, 972 k-points): 7 s on 4 vCPUs (AMD EPYC)."]}}